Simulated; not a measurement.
{"formula": "CaO", "space_group": "Fm-3m", "property": "quasiparticle band gap", "method": {"name": "G₀W₀ from r²SCAN, without phonons or spin–orbit coupling", "program": "dft", "known_error": "In our tests on 25 oxides such as SnO₂, CaO and LaAlO₃, G₀W₀ from r²SCAN missed 12 measured band gaps by 0.4 eV on average, either way, and lay 0.3 above 13 edges of absorption."}, "notes": ["Excitons absorb light below this gap: by some tens of meV in a covalent semiconductor, by up to several tenths of an eV in an oxide, and by 1 to 4 eV where molecular ions or separate groups, such as NO₂⁻ or VO₄³⁻, hold them.", "The DFT code gives the quasiparticle levels, and our own scripts extrapolate them in plane waves and k-points and interpolate them onto a denser mesh of k-points."], "structure": {"cell": {"a": 4.795}, "sites": [["Ca", "4a", 0, 0, 0], ["O", "4b", 0.5, 0.5, 0.5]], "relaxed_in": "r²SCAN", "starting_structure": "a measured one from the Crystallography Open Database"}, "values": {"band_gap_eV": 6.45, "gap_type": "indirect", "valence_top_at": "Γ", "conduction_bottom_at": "X", "least_direct_gap_eV": 6.9, "least_direct_gap_at": "X", "numerical_error_eV": 0.06, "quasiparticle_weight_at_valence_top": 0.77, "quasiparticle_weight_at_conduction_bottom": 0.84, "gap_between_the_same_states_in_r²SCAN_eV": 4.2, "gap_between_the_same_states_with_bare_exchange_eV": 14.5}, "measured": ["The measured band gap is 7 eV, at an unstated temperature, taken here to be of the form with space group Fm-3m (quoted by Jana and Śmiga, arXiv:2611.38481, 2026).", "The measured least direct gap is 7.08 eV, at Γ, at an unstated temperature (quoted on the web site homepages.ucl.ac.uk).", "A measured gap includes the effects of vibrations and of spin–orbit coupling, which usually narrow it, and an optical one is lower again by the exciton's binding. Where the gap is indirect, a value that isn't said to be direct or indirect may be the lowest direct gap.", "Measured: band gap 7.09 eV (rock-salt).", "Measured: band gap 7.0 eV.", "Measured: band gap 6.9 eV (direct, from optical data).", "Measured: smallest direct gap 6.88 eV (NaCl type, single crystal, 2 K, direct gap at X point)."], "ground_state": {"method": "r²SCAN", "program": "dft", "energy_above_hull_meV_per_atom": 0, "band_gap_eV": 4.2, "magnetic_order": "none"}, "notes_on_the_results": {"notes": ["On 216 k-points, with the screening and the empty bands cut off at 100 eV, G₀W₀'s gap is an unconverged 6.01 eV. Extrapolating the mesh, from 64 and 216 points, changes that by +0.01 eV. Extrapolating the basis, by runs with harder PAW files and cutoffs of up to 600 eV on a coarser mesh, changes it by +0.43 eV. The numerical error is about ±0.06 eV, mostly from the basis.", "It was first assigned there, but a later study of the reflectance takes the least direct gap to be at X (Kaneko et al., Journal of the Physical Society of Japan, 1983)."]}, "run_times": {"this_property": ["G₀W₀@r²SCAN quasiparticle energies with their ground state, 6 runs (2 atoms): from 1 s (16 k-points, 71 bands, 100 eV screening cutoff) to 34 s (16 k-points, 928 bands, 600 eV screening cutoff) on 4 vCPUs (Intel Xeon), summing to 81 s.", "r²SCAN single point with band energies (2 atoms, 7×7×7 k-mesh, bands at 13 k-points): 2 s on 4 vCPUs (Intel Xeon).", "Together these used 5.5 vCPU-minutes."]}}